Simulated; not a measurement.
{"formula": "CuZn11Mo12O48", "space_group": "P1", "property": "effective masses", "method": {"name": "r²SCAN without spin–orbit coupling or phonons, as the bare bands' conductivity masses, averaged over each edge's carriers at 300 K", "program": "The DFT code and BoltzTraP2 26.3.1"}, "notes": ["A carrier's mass is the harmonic mean over directions.", "The distance to the next band is the least at one k-point, among the states within 0.1 eV of the edge.", "A density-of-states mass is that of one band with both spins which would hold as many carriers.", "The moments are held in their order, which a real crystal may have lost at 300 K. Another order, even of nearly the same energy, can halve or double a heavy mass.", "Values are capped at 50 mₑ. A heavier mass is only rough, and the interpolation's noise can make it far too light.", "The calculated cell is nearly 2 copies of a smaller one. That folds the bands, so the next band can be the same one, brought from another wavevector.", "The remaining notes are on the crystal's structure and ground state.", "r²SCAN can choose the wrong magnetic order, or give one to a crystal that really has none."], "caution": "Some of these results are doubtful; see the notes after them.", "values": {"electron_mass_mₑ": "over 50", "electron_masses_by_direction_mₑ": {"at 7° from [101]": "over 50", "at 10° from [10−1]": "over 50", "at 9° from the normal to the ac plane": "over 50"}, "electron_density_of_states_mass_mₑ": 11, "effective_density_of_conduction_states_at_300_K_per_cm3": 8.7e+20, "distance_to_the_next_conduction_band_of_its_spin_eV": 1.72, "distance_to_the_conduction_bottom_of_the_other_spin_eV": 1.72, "hole_mass_mₑ": "over 50", "hole_masses_by_direction_mₑ": {"at 11° from the normal to the ac plane": "over 50", "at 7° from c": "over 50", "at 4° from the normal to the bc plane": "over 50"}, "hole_density_of_states_mass_mₑ": 10, "effective_density_of_valence_states_at_300_K_per_cm3": 8e+20, "distance_to_the_next_valence_band_of_its_spin_eV": 0.35, "distance_to_the_valence_top_of_the_other_spin_eV": 0.17}, "structure": {"cell": {"a": 9.716, "b": 10.132, "c": 11.878, "alpha": 114.12, "beta": 100.9, "gamma": 94.15}, "sites": [["Cu", "1a", 0.0009, 0.0049, 0.0024], ["Zn", "1a", 0.0486, 0.1795, 0.8462], ["Zn", "1a", 0.0846, 0.3603, 0.4971], ["Zn", "1a", 0.1371, 0.556, 0.3554], ["Zn", "1a", 0.1925, 0.7581, 0.9921], ["Zn", "1a", 0.4363, 0.7785, 0.8462], ["Zn", "1a", 0.4962, 0.9811, 0.4864], ["Zn", "1a", 0.5479, 0.1778, 0.3459], ["Zn", "1a", 0.5864, 0.3599, 0.9956], ["Zn", "1a", 0.6389, 0.5554, 0.8546], ["Zn", "1a", 0.6963, 0.7564, 0.4964], ["Zn", "1a", 0.9365, 0.7801, 0.347], ["Mo", "1a", 0.1958, 0.0262, 0.2893], ["Mo", "1a", 0.2198, 0.8942, 0.6197], ["Mo", "1a", 0.2998, 0.4288, 0.7996], ["Mo", "1a", 0.3373, 0.1073, 0.0418], ["Mo", "1a", 0.4113, 0.6468, 0.2206], ["Mo", "1a", 0.436, 0.5107, 0.5498], ["Mo", "1a", 0.7009, 0.0241, 0.7939], ["Mo", "1a", 0.7186, 0.8908, 0.1189], ["Mo", "1a", 0.7981, 0.4286, 0.3002], ["Mo", "1a", 0.8343, 0.1072, 0.5441], ["Mo", "1a", 0.9151, 0.6459, 0.7217], ["Mo", "1a", 0.9366, 0.5124, 0.0516], ["O", "1a", 0.0034, 0.5155, 0.6258], ["O", "1a", 0.0382, 0.7808, 0.8601], ["O", "1a", 0.0355, 0.625, 0.0078], ["O", "1a", 0.0959, 0.9136, 0.3324], ["O", "1a", 0.1015, 0.7528, 0.4771], ["O", "1a", 0.1267, 0.0231, 0.7091], ["O", "1a", 0.1453, 0.9578, 0.1155], ["O", "1a", 0.155, 0.1227, 0.9846], ["O", "1a", 0.1529, 0.1991, 0.3562], ["O", "1a", 0.1965, 0.3414, 0.8612], ["O", "1a", 0.2403, 0.3464, 0.6336], ["O", "1a", 0.2513, 0.5061, 0.4875], ["O", "1a", 0.2821, 0.6187, 0.8625], ["O", "1a", 0.2812, 0.5563, 0.2623], ["O", "1a", 0.3042, 0.8089, 0.7085], ["O", "1a", 0.3253, 0.7359, 0.1359], ["O", "1a", 0.351, 0.9824, 0.5773], ["O", "1a", 0.3564, 0.9183, 0.9823], ["O", "1a", 0.3802, 0.0304, 0.3515], ["O", "1a", 0.3926, 0.1919, 0.2081], ["O", "1a", 0.4406, 0.1957, 0.9811], ["O", "1a", 0.4821, 0.5855, 0.7223], ["O", "1a", 0.4817, 0.4098, 0.8508], ["O", "1a", 0.4792, 0.3369, 0.4875], ["O", "1a", 0.5029, 0.519, 0.1274], ["O", "1a", 0.5312, 0.7855, 0.3641], ["O", "1a", 0.5359, 0.6208, 0.5041], ["O", "1a", 0.5981, 0.9139, 0.8371], ["O", "1a", 0.5991, 0.7496, 0.9771], ["O", "1a", 0.6274, 0.0217, 0.2097], ["O", "1a", 0.6525, 0.1241, 0.4889], ["O", "1a", 0.6549, 0.1962, 0.8552], ["O", "1a", 0.6542, 0.9519, 0.6211], ["O", "1a", 0.6958, 0.3404, 0.362], ["O", "1a", 0.7379, 0.3458, 0.1342], ["O", "1a", 0.7515, 0.5047, 0.9881], ["O", "1a", 0.7795, 0.6183, 0.3627], ["O", "1a", 0.7849, 0.5573, 0.7657], ["O", "1a", 0.8016, 0.805, 0.2077], ["O", "1a", 0.8298, 0.7376, 0.6386], ["O", "1a", 0.8502, 0.9755, 0.0746], ["O", "1a", 0.8535, 0.918, 0.4804], ["O", "1a", 0.8859, 0.0344, 0.8649], ["O", "1a", 0.8909, 0.1886, 0.7108], ["O", "1a", 0.9388, 0.1961, 0.4847], ["O", "1a", 0.9802, 0.4097, 0.3508], ["O", "1a", 0.9807, 0.5861, 0.2241], ["O", "1a", 0.9829, 0.34, 0.9899]], "relaxed_in": "r²SCAN", "starting_structure": "a calculated one from the Materials Project"}, "ground_state": {"method": "r²SCAN", "program": "dft", "energy_above_hull_meV_per_atom": 2, "magnetic_order": "ferromagnetic", "kind_of_order_is_decided_in_this_method": false}, "notes_on_the_results": {"notes": ["Electrons: 870 mₑ at 7° from [101], 4500 at 10° from [10−1] and 14000 at 9° from the normal to the ac plane, with a harmonic mean of 2100. Their density-of-states mass, that of one band with both spins which would hold as many carriers as all their valleys do, is 10.7 mₑ. At the edge's own wavevector, the next band of its spin lies 1.80 eV higher. Among the states within 0.1 eV of the edge, that vertical distance falls to about 1.72 eV. The other spin's edge lies about 1.72 eV higher.", "Holes: 580 mₑ at 11° from the normal to the ac plane, 1400 at 7° from c and 3100 at 4° from the normal to the bc plane, with a harmonic mean of 1100. Their density-of-states mass, that of one band with both spins which would hold as many carriers as all their valleys do, is 10.0 mₑ. At the edge's own wavevector, the next band of its spin lies 0.36 eV lower. Among the states within 0.1 eV of the edge, that vertical distance falls to about 0.35 eV. The other spin's edge lies about 0.17 eV lower.", "The gap of these bands, 1.68 eV, is well under HSE06's, 4.05, but HSE06 can overstate the gaps of such compounds, so either may be the nearer.", "The remaining notes are on the crystal's structure and ground state.", "The magnetic order is undecided, since the lowest states are too close to rank with confidence. The spins lie 9.7 Å or more apart and hardly couple, so they would be paramagnetic at all but the lowest temperatures.", "Without a U, the gap in r²SCAN of a compound with moments on an open d shell can be several times too narrow."], "on_the_method": {"known_error": "We have no test on magnets or on bands as narrow as its electrons' and holes', whose masses depend strongly on the functional, and whose real carriers often hop as small polarons."}}, "run_times": {"this_property": ["r²SCAN single point with band energies, 9 runs (72 atoms, 48 k-points, spin-polarised): from 2.0 min (bands at 1 k-point) to 22 min (bands at 108 k-points) on 16 vCPUs, summing to 74 min.", "BoltzTraP2, band interpolation and Boltzmann transport (72 atoms, 6 bands, 31 irreducible k-points): 3 s on 4 vCPUs (AMD EPYC).", "Together these used 20 vCPU-hours."]}}